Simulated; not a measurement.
{"formula": "YFeO3", "space_group": "Pnma", "property": "relaxed structure and ground state", "method": {"name": "r²SCAN", "program": "ABINIT 10.8.3", "in_general": "The crystal is relaxed with density functional theory in ABINIT, a plane-wave PAW code, using r²SCAN, a meta-GGA functional, with spin. DFT starts from a learned potential's guess (PET-MAD or PET-OMat) where that lies near the starting structure, and from the starting structure too where the guess goes far. A few collinear magnetic orders are tried wherever a moment survives, and the relaxation keeps the starting symmetry unless such an order lowers it. All this is at 0 K, for perfectly ordered crystals, without zero-point energy, spin–orbit coupling, a Hubbard U or long-range dispersion forces. ABINIT's PAW files are the JTH set, which was made with PBE.", "caveats": ["With this program's PAW files, the formation energies of some oxides, nitrides and fluorides lay 0.04 to 0.07 eV per atom from another program's in tests."]}, "values": {"volume_Å3_per_atom": 11.22, "density_g_per_cm3": 5.71, "formation_energy_eV_per_atom": -2.81, "band_gap_eV": 1.67, "least_direct_gap_eV": 1.67, "magnetic_order": "antiferromagnetic", "net_spin_moment_μB_per_formula_unit": 0.0, "largest_atomic_spin_moment_μB": 3.8}, "structure": {"cell": {"a": 5.601, "b": 7.602, "c": 5.269}, "sites": [["Y", "4c", 0.0701, 0.25, 0.4808], ["Fe", "4a", 0, 0, 0], ["O", "4c", 0.46, 0.25, 0.612], ["O", "8d", 0.1954, 0.5575, 0.6926]], "relaxed_in": "r²SCAN", "starting_structure": "a measured one from the Crystallography Open Database", "before_relaxation": {"space_group": "Pnma", "cell": {"a": 5.588, "b": 7.595, "c": 5.274}, "sites": [["Y", "4c", 0.0685, 0.25, 0.4821], ["Fe", "4a", 0, 0, 0], ["O", "4c", 0.4603, 0.25, 0.6104], ["O", "8d", 0.1954, 0.5567, 0.6922]]}}, "measured": ["Measured at an unlisted temperature: a = 5.588 Å, b = 7.595 Å and c = 5.274 Å (Acta Crystallographica B, 1995; COD 2101386). The relaxed volume is 0.2% larger. In the measured cell, the relaxed fractional coordinates put every atom within 0.02 Å of its measured place."], "notes_on_the_results": {"notes": ["Relaxed YFeO₃: space group Pnma, 20 atoms in the primitive cell, 11.22 Å³ per atom, 5.71 g/cm³", "Neighbours: Y has 8 O at 2.23 to 2.68 Å [1 more O at 3.18 Å]. Fe has 6 O (4 at 2.00 and 2 at 2.03 Å) [FeO₆ octahedron]. O1 has 2 Fe at 2.00 Å (143° apart) and 2 Y at 2.23 and 2.29 Å. O2 has 2 Fe at 2.00 and 2.03 Å (145° apart) and 3 Y (1 at 2.28, 1 at 2.48 and 1 at 2.68 Å). The shortest Y–Fe distance is 3.07 Å, Y–Y 3.71 Å and Fe–Fe 3.80 Å.", "Formation energy: −2.810 eV per atom, from hcp Y (space group P6_3/mmc, ferromagnetic in r²SCAN, unlike the real metal; the moments lower it by about 40 meV per atom), ferromagnetic bcc Fe (space group Im-3m) and O₂ molecules.", "Magnetism: antiferromagnetic, with no net moment. Spins are opposed in all of the Fe–Fe pairs at 3.80 Å and in all at 3.84 Å. The spins form alternating (110) layers, 2.3 Å apart. The pairs that O bridges at over 140° are Fe–O–Fe at 3.80 Å (143°) and 3.84 Å (145°), all opposed. The moments within atomic spheres, whose radii are about 0.4 of each atom's shortest bond and so grow with it, are Fe ±3.80 μB.", "This is the lowest state found from 18 collinear starts. On the structure relaxed from parallel spins, rougher runs with fewer k-points give the states these energies in meV per Fe, by the share of Fe–Fe pairs that are opposed: this order (all at 3.82 Å, all at 3.86 Å and none at 5.29 Å), −271; half at 3.82 Å, all at 3.86 Å and none at 5.29 Å, −235; none at 3.82 Å, all at 3.86 Å and none at 5.29 Å, −196; all at 3.82 Å, half at 3.86 Å and none at 5.29 Å, −193; parallel, 0. With each relaxed and with the full k-points, this state lies 280 meV per Fe below parallel spins. The list leaves out further states, from −190 up.", "Band gap (r²SCAN): 1.67 eV, direct, at the zone-boundary point k = (0, 0.5, 0.5). Here k is in the reciprocal axes of the conventional cell."]}, "run_times": {"this_calculation": ["ABINIT, r²SCAN single point, 27 runs: from 3.0 min (20 atoms, 36 k-points, light settings) to 2.2 h (20 atoms, 48 k-points, spin-polarised, light settings) on 16 vCPUs, summing to 15 h.", "The learned potential PET-OMat, finite-difference Hessian to precondition DFT's relaxation, 2 runs (20 atoms): 15 s each on 4 vCPUs.", "ABINIT, r²SCAN relaxation, 2 runs (20 atoms, spin-polarised, 3 steps): 27 min (24 k-points) and 2.8 h (54 k-points) on 16 vCPUs (AMD EPYC).", "ABINIT, r²SCAN single point with band energies (20 atoms, 96 k-points, bands at 121 k-points, spin-polarised): 34 min on 16 vCPUs (Intel Xeon).", "Together these used 306 vCPU-hours."]}}